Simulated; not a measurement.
{"formula": "Li4SeO5", "space_group": "C2/c", "property": "point defect", "of": {"defect": "Mg on Li's site", "site": ["Li", "8f", 0.1984, 0.3354, 0.1464]}, "method": {"name": "r²SCAN supercell at one k-point, searched from several starting structures in PBEsol, corrected for its size, and set against HSE06's band edges", "program": "VASP 6.6.1, with our DFT code for the band edges and the permittivity, and pydefect 0.10.1 for the correction"}, "notes": ["Charges from +1 to −1 were calculated, in a supercell of 80 atoms whose images lie 9.7 Å apart. There, at one mean-value k-point, away from Γ, VASP relaxed twelve defect structures with PBEsol, and then, with r²SCAN, the best at each charge that the defect held. A relaxation stops, often at its first step in the second functional, once it is predicted to gain under 4 meV more in the first or 8 meV in the second, and that gain is counted. One that runs out of steps may have up to 50 meV left. The size correction (after Kumagai and Oba) uses a static permittivity of 5.8 to 12.8 by axis. Of two sites it is on the one that is lowest at a charge of +1, by 0.03 eV in PBEsol. Its other charges were started only there, and on another site its levels may differ.", "The remaining notes are on the crystal's structure and ground state.", "The gap in r²SCAN is typically 20 to 30% too narrow, by our tests."], "caution": "Some of these results are doubtful; see the notes after them.", "values": {"host_band_gap_eV": 4.81, "stable_charges": [1, 0, -1], "transition_levels": [{"charges": "+1/0", "above_valence_band_eV": 3.44, "below_conduction_band_eV": 1.37}, {"charges": "0/-1", "above_valence_band_eV": 3.51, "below_conduction_band_eV": 1.29}], "formation_energy_with_fermi_level_at_valence_band_top_eV": {"+1": -1.35, "0": 2.09, "-1": 5.6}, "formation_energy_with_fermi_level_in_mid_gap_eV": 1.05, "growth_for_these_energies": {"favours_the_defect": "most", "chemical_potentials_from_elements_at_0_K_eV": {"Mg": -4.76, "Li": -2.38}, "in_equilibrium_with": ["solid Li₂SeO₃ (structure by analogy)", "solid Li₄MgSeO₆ from OQMD"]}, "unpaired_electrons": {"+1": 0, "0": 1, "-1": 0}, "capture_of_a_carrier": {"charge_before": 0, "captures": "hole", "zero_phonon_line_eV": 3.44, "relaxation_energy_eV": 1.88, "mean_phonon_energy_meV": 62, "huang_rhys_factor": 30.2, "classical_barrier_to_nonradiative_capture_eV": 0.33, "emission_peak_if_radiative_eV": 1.56, "emission_width_at_300_K_eV": 0.88}}, "structure": {"cell": {"a": 8.692, "b": 5.725, "c": 7.797, "beta": 98.22}, "sites": [["Li", "8f", 0.1063, 0.1717, 0.4432], ["Li", "8f", 0.1984, 0.3354, 0.1464], ["Se", "4e", 0, 0.6714, 0.25], ["O", "4e", 0, 0.3711, 0.25], ["O", "8f", 0.0889, 0.1785, 0.9265], ["O", "8f", 0.178, 0.3288, 0.6596]], "relaxed_in": "r²SCAN", "starting_structure": "a calculated one from the Materials Project"}, "ground_state": {"method": "r²SCAN", "program": "our DFT code", "energy_above_hull_meV_per_atom": 0, "magnetic_order": "none"}, "notes_on_the_results": {"notes": ["Aligned by the mean electrostatic potential, HSE06's valence-band top lies 0.88 eV below r²SCAN's, and its conduction-band bottom 0.49 eV above r²SCAN's, whose gap is 3.44 eV with the supercell's settings. Unless it is said below, a deep level stays put while those edges move, so its depth changes by that edge's shift.", "At a charge of +1, it has 5 O at 1.96 to 2.02 Å, where Li had 5 O at 1.93 to 2.05 Å. At a charge of 0, with one unpaired electron and 66% of the atoms' spin on two O and one Se, it has 5 O at 1.94 to 2.06 Å, where Li had 5 O at 1.93 to 2.05 Å. At a charge of −1, it has 5 O at 1.90 to 2.14 Å, where Li had 5 O at 1.93 to 2.05 Å, and one O atom has moved 0.8 Å off its site.", "At a charge of 0 the defect can capture a hole from the valence-band top, which frees 3.44 eV. The atoms then move, by 2.0 amu^½ Å in mass-weighted distance, and give 1.88 eV to phonons, so the emission peaks at 1.56 eV. Of that relaxation, 0.39 eV is the correction for the cell's size, mostly for the ions' polarisation beyond it. The motion and its forces are only those within the cell. By the forces that set off that motion, the phonons' mean energy is 62 meV, and so the Huang–Rhys factor is 30. That makes the band 0.80 eV wide at half its height in the cold, and 0.88 eV at 300 K. The two states' parabolas cross 0.33 eV up, which is the classical barrier to capture without light. Any error in HSE06's gap passes into these energies. Stiff modes rule the phonons' mean energy, so the Huang–Rhys factor is a lower bound. The hole is taken from its band's edge, though by this method it first traps itself in this crystal, by 0.94 eV, which would lower the zero-phonon line by as much. In our tests in GaN, this method's emission peaks were 0.15 to 0.9 eV too low.", "O₂ is taken as no richer than at 1000 K and 1 bar, and all else is at 0 K. With the Fermi level less than 1.35 eV above the valence-band top its energy is below zero, so it would form until it had pushed the Fermi level back.", "The charge 0 is stable by only 0.04 eV, which is within this method's error, so it may not be stable at all. Only the nearest neighbours are listed, so longer bonds may be left out. HSE06 often makes so wide a gap too narrow, by a few tenths of an eV or, in the widest, by over 2 eV, so levels may lie further from one edge or both than is given, and one just inside the true gap may be missed. The edges' error also passes into the formation energies of charged states, and of those with a shallow or localised carrier.", "The remaining notes are on the crystal's structure and ground state.", "Learned potentials relaxed some other structures of this formula and put them higher, and DFT didn't calculate them, so one may still be lower."], "on_the_method": {"known_error": "Twenty donors' levels were 0.15 eV from measured ones on average, but the seven deeper than 0.1 eV were 0.4 off and the worst 1.4; formation energies were 0.5 eV off for Schottky and Frenkel pairs, nearly all in halides, and a like calculation of neutral oxygen vacancies was 0.8 eV off."}}, "run_times": {"this_property": ["Our DFT code, r²SCAN single point (20 atoms, 48 k-points): 14 s on 4 vCPUs (Intel Xeon Platinum 8175M).", "Our DFT code, HSE06 single point with band energies (20 atoms, 30 k-points, bands at 2 k-points): 23 s on 16 vCPUs (AMD EPYC).", "Our DFT code, r²SCAN single point with band energies (20 atoms, 108 k-points, bands at 4 k-points): 7 s on 4 vCPUs (AMD EPYC).", "Our DFT code, r²SCAN DFPT Γ-point phonons, permittivity and Born charges with their ground state (20 atoms, 48 k-points, further k-points of its own for the field's response): 25 s on 16 vCPUs (AMD EPYC).", "pydefect, finite-size charge corrections, 13 runs: 2 to 3 s each on 4 vCPUs (AMD EPYC), summing to 34 s.", "Its runs, timed or not, include those on the perfect crystal, and any on an element, but not those behind its hull of competing phases."]}}